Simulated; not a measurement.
{"formula": "Ba2MnP2", "space_group": "Ibam", "property": "magnetic ordering temperature, exchange couplings and magnons", "method": {"name": "r²SCAN linear response, with a classical Monte Carlo", "program": "The DFT code and UppASD 6.0.2"}, "notes": ["The spins are turned slightly, with all the electrons free to relax, and the energy is mapped on E = −Σ J e·e over pairs of unit vectors, so a positive J favours parallel spins.", "The Curie–Weiss temperature is much rougher than an ordering temperature, and can have the wrong sign where couplings compete.", "A coupling's neighbours are the number of such pairs that an atom of its first site has, on average.", "With the same couplings, quantum spins S would have mean-field and Curie–Weiss temperatures (S + 1)/S times as large as these classical ones.", "The remaining notes are on the crystal's structure and ground state.", "Without a U, the gap in r²SCAN+rVV10 of a compound with moments on an open d shell can be several times too narrow.", "r²SCAN+rVV10 can choose the wrong magnetic order, or give one to a crystal that really has none."], "caution": "Some of these results are doubtful; see the notes after them.", "values": {"neel_temperature_K": 81, "mean_field_temperature_K": 712, "curie_weiss_temperature_K": -828, "model_keeps_the_order": true, "magnon_bandwidth_meV": null, "mean_spins_with_what_they_induce_μB": {"Mn": 4.74}, "chief_couplings": [{"pair": "Mn–Mn", "distance_Å": 3.14, "neighbours": 2, "spins": "opposed", "J_meV": -97.4}, {"pair": "Mn–Mn", "distance_Å": 6.28, "neighbours": 2, "spins": "parallel", "J_meV": -6.8}, {"pair": "Mn–Mn", "distance_Å": 7.41, "neighbours": 4, "spins": "half opposed", "J_meV": -0.5}]}, "structure": {"cell": {"a": 6.87, "b": 13.13, "c": 6.275}, "sites": [["Ba", "8j", 0.1806, 0.357, 0], ["Mn", "4a", 0, 0, 0.25], ["P", "8j", 0.1981, 0.1041, 0]], "relaxed_in": "r²SCAN+rVV10", "starting_structure": "a calculated one from the Alexandria database"}, "ground_state": {"method": "r²SCAN+rVV10", "program": "dft", "energy_above_hull_meV_per_atom": 2, "magnetic_order": "antiferromagnetic"}, "notes_on_the_results": {"notes": ["In this calculation it is an insulator.", "All of one atom's couplings add up to: Mn +184 meV. In such a sum each counts as positive where it favours this order. The model fades them out between 7 and 14 Å, and each sum is of the faded ones, though the chief couplings are given whole. In the model, parallel spins lie 199 meV per spin above this order, with the structure held.", "Cooled in UppASD, the model ends in a spiral or canted state, 0.22 meV per spin below this order. That gain is only 0.2% of the cooled state's energy. In that state the Mn–Mn pairs at 7.41 Å that are parallel in this order have a mean cosine of −0.39, and the Mn–Mn pairs at 7.41 Å that are opposed in this order have a mean cosine of −0.31. It differs only in how its layers are stacked, so it counts as the same.", "In one direction its order has next to no stiffness, since its layers or chains are hardly coupled or since couplings cancel, and a lone layer or chain of such spins never quite orders. So the Monte Carlo's figure is only an estimate: the temperature at which the order spreads across the finite sample that was simulated, or across one of its layers. Whether and where the real crystal orders would depend on its anisotropy and on quantum fluctuations, which are left out.", "Since this order isn't stable in the model, it has no magnons.", "The response is on a k-mesh of 50 points, with a smearing of 0.05 eV.", "For Cr, Mn, Fe and Ni, r²SCAN's couplings are usually too strong (judging by Alaei et al., arXiv:2504.15764). Classical spins order too low, which partly hides that in the temperature."]}, "run_times": {"this_property": ["r²SCAN single point (20 atoms, 30 k-points, spin-polarised, light settings): 9 s on 16 vCPUs (AMD EPYC).", "r²SCAN single point with exchange couplings (20 atoms, 50 k-points, spin-polarised): 7.5 min on 16 vCPUs (Intel Xeon).", "UppASD, classical Heisenberg Monte Carlo temperature scan with the model's ground state (4 spins and 156 couplings per cell, supercells of some thousands of spins): 3.9 min on 2 vCPUs (AMD EPYC).", "UppASD, classical Heisenberg Monte Carlo temperature scan with the model's ground state, repeated with runs 16 times as long (4 spins and 156 couplings per cell, supercells of some thousands of spins): 16 min on 4 vCPUs (AMD EPYC).", "Together these used 3.2 vCPU-hours."]}}